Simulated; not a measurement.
{"formula": "Hg2PO3F", "space_group": "Ibam", "property": "electronic permittivity and Born charges", "method": {"name": "HSE06 perturbation theory, with the ions held, on the structure from r²SCAN", "program": "dft", "known_error": "In our tests of HSE06 on 19 crystals without moments, the electronic permittivity was typically 2% from the measured one, and at worst 35% too low."}, "notes": ["The indices and the reflectance, at normal incidence, hold well below the gap and above the vibrations, and the polarisability is by Clausius and Mossotti's relation. A single permittivity is a mean over directions, and the single index and the reflectance follow from the mean electronic permittivity. The principal indices are listed lowest first, and the birefringence is their spread.", "Tensors have x along a and y in the plane of a and b, and a Born tensor is that of the atom at its site's listed position, with a row for each direction of the field. An element's sites are numbered in the structure's order.", "The structure's stability wasn't tested in HSE06.", "The values leave out spin–orbit coupling.", "The remaining notes are on the crystal's structure and ground state.", "The gap in r²SCAN is typically 20 to 30% too narrow, by our tests."], "caution": "Some of these results are doubtful; see the notes after them.", "values": {"electronic_permittivity": 3.41, "refractive_index": 1.85, "principal_refractive_indices": [1.713, 1.757, 2.053], "birefringence": 0.341, "reflectance_below_the_gap": 0.089, "electronic_polarisability_Å3_per_formula_unit": 13.2, "electronic_permittivity_tensor": [[2.93, 0, 0], [0, 4.22, 0], [0, 0, 3.09]], "born_charges_e": [{"site": "Hg", "mean": 1.76, "tensor": [[1.36, 0.21, 0.12], [0.22, 2.46, -0.22], [-0.02, -0.16, 1.46]]}, {"site": "P", "mean": 3.77, "tensor": [[4.2, -0.5, 0], [-0.57, 2.9, 0], [0, 0, 4.22]]}, {"site": "O1", "mean": -2.04, "tensor": [[-2.26, 1.06, 0], [1.25, -1.93, 0], [0, 0, -1.93]]}, {"site": "O2", "mean": -2.1, "tensor": [[-1.79, -0.51, 0.88], [-0.53, -2.26, 0.07], [0.95, 0.04, -2.24]]}, {"site": "F", "mean": -1.07, "tensor": [[-1.09, -0.5, 0], [-0.59, -1.39, 0], [0, 0, -0.74]]}]}, "structure": {"cell": {"a": 9.245, "b": 12.407, "c": 8.674}, "sites": [["Hg", "16k", 0.2119, 0.1008, 0.2216], ["P", "8j", 0.0464, 0.7461, 0], ["O", "8j", 0.0614, 0.1629, 0], ["O", "16k", 0.137, 0.2591, 0.3532], ["F", "8j", 0.041, 0.3629, 0]], "relaxed_in": "r²SCAN", "starting_structure": "a measured one from the Crystallography Open Database"}, "ground_state": {"method": "r²SCAN", "program": "dft", "energy_above_hull_meV_per_atom": 0, "magnetic_order": "none"}, "notes_on_the_results": {"notes": ["Those differ slightly, which adds to the error of any difference between the runs, and can by itself fail a check.", "The field's k-mesh was a little too coarse. So HSE06's response is corrected by two thirds of the change that r²SCAN shows from that mesh to a converged one, since HSE06's electronic permittivity changed by about that share in our tests. Uncorrected, the mean electronic permittivity is 3.37."]}, "run_times": {"this_property": ["HSE06 single point (28 atoms, 2×2×2 k-mesh): 27 s on 16 vCPUs (Intel Xeon).", "HSE06 DFPT permittivity and Born charges with their ground state (28 atoms, 2×2×2 k-mesh): 25 min on 16 vCPUs (Intel Xeon).", "r²SCAN DFPT permittivity and Born charges with their ground state (28 atoms, 2×2×2 k-mesh): 3.6 min on 16 vCPUs (Intel Xeon).", "r²SCAN DFPT permittivity and Born charges with their ground state (28 atoms, 3×3×3 k-mesh, further k-points of its own for the field's response): 1.7 min on 16 vCPUs (Intel Xeon).", "Together these used 8.2 vCPU-hours."]}}